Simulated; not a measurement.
{"material": "amorphous Si₇₇Zr₁₈B₅ oxynitride with 26% N", "nominal_atomic_percent": {"B": 1.82, "N": 16.54, "O": 47.07, "Si": 28.02, "Zr": 6.55}, "how_its_cells_were_made": "The learned potential PET-MAD-S 1.6 cooled 6 melts of about 98 atoms (starting temperature 4000 to 4400 K) at 110 to 120 K/ps, with its pressure corrected to DFT's, to 45% of their starting temperature, and then to 300 K in a few ps. VASP, in r²SCAN+rVV10 without spin, then relaxed each glass's atoms and volume at 0 K. Springs kept the hot anions from pairing. So fast a quench leaves more disorder than a real glass has, and the composition may really crystallise or unmix.", "cell": "Number 5 of 6. One cell's values scatter about the glass's.", "atoms_in_the_cell": {"B": 2, "N": 16, "O": 47, "Si": 28, "Zr": 6}, "structure": {"method": "A learned potential's quench, last relaxed in r²SCAN+rVV10 by our DFT code.", "cubic_cell_side_angstrom": 10.878, "positions_angstrom": {"B": [[8.7, 0.93, 4.24], [10.87, 1.17, 5.05]], "N": [[4.17, 2.53, 0.84], [6.45, 6.2, 10.23], [3.71, 6.45, 8.89], [6.0, 7.25, 7.59], [3.85, 10.56, 0.81], [7.32, 0.67, 4.55], [8.83, 1.36, 0.5], [1.58, 6.56, 6.85], [3.8, 9.11, 2.81], [6.65, 2.12, 2.15], [7.72, 3.47, 10.75], [4.74, 0.98, 3.22], [9.5, 1.37, 5.33], [6.17, 1.01, 10.47], [7.94, 8.94, 6.4], [6.34, 10.29, 7.98]], "O": [[3.12, 1.46, 6.4], [9.82, 6.28, 7.95], [9.51, 8.31, 3.39], [3.12, 10.01, 5.11], [5.5, 4.53, 8.28], [6.5, 2.03, 7.83], [5.64, 8.39, 0.96], [4.9, 3.83, 3.28], [0.06, 8.66, 8.18], [0.29, 1.26, 1.49], [0.75, 1.8, 7.58], [3.26, 7.61, 0.5], [2.26, 4.87, 0.58], [0.53, 2.16, 4.09], [4.09, 5.8, 6.28], [10.29, 3.96, 6.65], [2.01, 3.01, 2.15], [8.8, 6.02, 10.77], [2.12, 2.55, 10.17], [0.59, 5.45, 4.34], [1.19, 6.6, 9.72], [2.29, 8.91, 9.55], [6.46, 3.65, 5.8], [8.13, 8.15, 1.02], [6.95, 8.05, 3.41], [2.16, 0.44, 2.98], [7.98, 4.35, 7.84], [2.16, 7.59, 4.35], [6.45, 6.25, 5.04], [0.82, 0.21, 5.43], [4.2, 1.08, 9.13], [9.26, 0.52, 3.05], [10.09, 9.78, 1.2], [0.44, 0.06, 9.42], [9.19, 0.57, 7.98], [8.83, 5.66, 5.58], [4.67, 8.09, 5.24], [2.61, 4.2, 7.72], [2.11, 10.23, 7.48], [10.31, 3.91, 0.72], [6.88, 10.33, 2.12], [8.58, 3.8, 3.68], [10.61, 7.6, 5.74], [7.86, 8.35, 9.21], [7.03, 5.24, 1.92], [10.11, 2.6, 9.39], [10.78, 7.22, 1.4]], "Si": [[6.45, 0.68, 3.12], [0.1, 7.28, 7.37], [1.08, 6.74, 5.18], [4.97, 2.51, 2.38], [2.32, 0.11, 6.08], [6.57, 3.65, 7.39], [1.19, 9.7, 8.69], [3.42, 8.62, 4.39], [2.62, 3.29, 0.64], [4.47, 1.05, 10.83], [2.95, 5.74, 7.46], [7.79, 7.28, 10.38], [9.19, 5.06, 7.07], [4.08, 8.84, 1.15], [9.78, 0.46, 1.54], [5.44, 6.11, 8.83], [2.65, 7.35, 9.88], [7.39, 5.05, 0.37], [7.23, 1.94, 0.56], [5.89, 0.8, 8.79], [10.5, 1.24, 8.59], [3.62, 10.8, 2.55], [9.75, 8.35, 1.83], [1.26, 1.71, 2.67], [6.82, 8.73, 2.0], [5.31, 6.84, 6.03], [6.97, 8.69, 7.82], [9.37, 2.89, 10.78]], "Zr": [[0.41, 5.61, 0.37], [6.71, 4.49, 3.91], [10.2, 3.9, 4.69], [7.86, 0.2, 6.55], [8.33, 7.62, 4.9], [2.54, 2.32, 8.16]]}}, "density": {"method": "The volume that VASP's r²SCAN+rVV10 gave after the learned potential's quench.", "known_error": "It was 4% from the measured density (root mean square) in 45 oxide glasses and dense films.", "g_per_cm3": 3.01}, "thermal_conductivity": {"method": "Calculated by the harmonic theory of Allen and Feldman, in r²SCAN+rVV10 without spin, by our plane-wave PAW DFT code. That relaxed the cell's atoms again at its volume, to 0.003 eV/Å, and found its force constants by perturbation theory, at 500 eV and Γ. They were interpolated to 4×4×4 wavevectors, with the long-ranged forces of the Born charges. A mode's diffusivity sums its couplings to the others by the heat flux, and we gave that sum's delta function a Gaussian's standard deviation of 1.6 meV, which is four spacings of the lower half of the modes. The modes have Bose–Einstein statistics, and the structure is frozen at every temperature. Anharmonicity, the long free paths of sound waves, any electrons' heat and a film's interfaces are left out.", "known_error": "It usually reads low, and it failed its check on films. For about 55 bulk oxide glasses at room temperature, it gave a median 0.8 of the measured value, and 0.65 to 1.1 for eight in ten. About a quarter of those were measured as diffusivities, which we multiplied by our own heat capacities. For 19 oxide and nitride films the median was 0.8 too, but that range was 0.5 to 1.6, and it predicted the changes between one laboratory's films no better than assuming none. In–Zn and In–Ga–Zn oxides read 0.45 to 0.75, and no oxide of Hf or Zr could be checked. Other temperatures are nearly unchecked, and the cold values can be much lower still, as Si₃N₄'s was at 100 K.", "at_300_k_w_per_m_k": 0.818, "along_x_y_and_z_at_300_k_w_per_m_k": [0.819, 0.852, 0.783], "by_temperature_w_per_m_k": {"100 K": 0.383, "150 K": 0.546, "200 K": 0.663, "250 K": 0.751, "300 K": 0.818, "400 K": 0.912, "500 K": 0.972, "600 K": 1.01}}, "dielectric_response": {"method": "Perturbation theory in r²SCAN+rVV10 by our DFT code, on a shifted 2×2×2 mesh, with the ions' part from the harmonic modes at Γ. One soft mode can dominate that part in a cell.", "known_error": "These weren't themselves checked against measurements. In 356 oxide cells both constants were a median 2% above those of a method in VASP, whose static constant erred by about 25% against measured oxides. That one was 1.6 to 1.8 times too high for five of nine films with much La or Zr, and only 0.4 to 0.6 of the four highest measured constants, those of Nb₂O₅, SrTa₂O₆, LaLuO₃ and a bismuth borate.", "electronic_dielectric_constant": 3.01, "static_dielectric_constant": 7.0, "mean_born_charges_e": {"B": 1.96, "N": -2.23, "O": -1.88, "Si": 3.32, "Zr": 4.53}}, "run_times": ["r²SCAN+rVV10 relaxation, perturbation theory with a field and Allen–Feldman sums in our DFT code (99 atoms): 457 s on 16 vCPUs (AMD EPYC)."]}